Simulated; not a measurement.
{"material": "amorphous Zr₅₆Ti₂₃Al₂₁ oxide", "nominal_atomic_percent": {"Al": 7.25, "O": 65.46, "Ti": 7.94, "Zr": 19.34}, "how_its_cells_were_made": "The learned potential PET-MAD-S 1.6 cooled 6 melts of about 100 atoms (starting temperature 3500 to 4000 K) at 76 to 87 K/ps, with its pressure corrected to DFT's, to 45% of their starting temperature, and then to 300 K in a few ps. VASP, in r²SCAN+rVV10 without spin, then relaxed each glass's atoms and volume at 0 K. Springs kept the hot anions from pairing. So fast a quench leaves more disorder than a real glass has, and the composition may really crystallise or unmix.", "cell": "Number 5 of 6. One cell's values scatter about the glass's.", "atoms_in_the_cell": {"Al": 6, "O": 63, "Ti": 8, "Zr": 19}, "structure": {"method": "A learned potential's quench, last relaxed in r²SCAN+rVV10 by our DFT code.", "cubic_cell_side_angstrom": 10.423, "positions_angstrom": {"Al": [[9.84, 5.6, 1.91], [0.05, 9.63, 9.27], [9.17, 8.43, 3.44], [3.9, 1.59, 6.15], [0.81, 8.81, 1.44], [1.95, 7.79, 3.61]], "O": [[7.43, 1.89, 0.58], [0.12, 0.12, 4.88], [5.39, 6.13, 4.14], [5.28, 3.95, 9.64], [2.11, 2.34, 1.72], [8.11, 9.73, 3.89], [5.28, 9.22, 4.63], [3.09, 2.88, 6.96], [10.07, 1.44, 1.74], [8.18, 7.08, 2.89], [9.11, 6.53, 0.54], [3.44, 1.27, 4.46], [2.28, 8.6, 5.27], [3.5, 8.43, 8.32], [10.03, 3.26, 9.5], [4.55, 1.45, 9.38], [1.45, 4.68, 5.8], [5.94, 5.23, 1.78], [3.36, 6.8, 0.42], [4.42, 9.67, 10.41], [3.58, 8.17, 2.81], [5.1, 2.72, 1.55], [8.37, 4.46, 1.98], [1.5, 9.64, 2.83], [10.41, 7.2, 6.99], [5.36, 6.4, 8.44], [5.67, 1.6, 5.9], [7.43, 3.32, 7.77], [0.17, 2.17, 6.94], [3.73, 3.75, 4.04], [7.59, 5.09, 9.57], [9.46, 9.11, 1.76], [2.67, 6.05, 3.77], [2.45, 4.29, 9.4], [9.16, 8.46, 9.27], [0.88, 6.44, 9.43], [1.05, 9.86, 7.86], [1.1, 2.4, 4.05], [8.24, 4.86, 5.19], [1.0, 7.14, 1.96], [3.83, 0.58, 2.23], [8.63, 2.16, 3.95], [7.48, 0.44, 8.52], [6.09, 9.07, 6.95], [8.32, 1.47, 6.22], [0.67, 4.52, 1.22], [6.28, 3.48, 3.87], [6.66, 8.62, 9.6], [0.03, 7.73, 4.4], [6.2, 0.89, 3.41], [0.0, 5.16, 3.57], [1.4, 9.41, 10.37], [5.74, 7.71, 1.43], [6.94, 9.94, 1.38], [3.58, 0.11, 7.02], [5.57, 4.46, 6.42], [9.88, 0.8, 9.65], [7.84, 6.83, 7.59], [2.0, 1.7, 9.68], [3.76, 6.57, 6.27], [9.92, 4.75, 7.44], [8.66, 9.3, 6.46], [3.17, 4.64, 1.54]], "Ti": [[7.67, 8.57, 7.85], [2.16, 0.95, 3.08], [0.43, 2.17, 0.27], [6.16, 4.83, 8.3], [10.09, 1.77, 5.09], [1.89, 5.63, 0.18], [4.24, 5.2, 5.28], [4.9, 2.25, 3.31]], "Zr": [[7.81, 8.03, 0.82], [4.24, 6.26, 2.29], [1.42, 3.68, 7.59], [0.43, 8.96, 6.19], [4.72, 7.73, 9.76], [8.26, 0.9, 2.39], [6.22, 0.42, 10.01], [7.13, 3.11, 5.73], [1.79, 4.17, 3.16], [7.2, 5.33, 3.46], [5.1, 9.49, 2.59], [6.89, 3.89, 0.65], [4.07, 8.55, 6.3], [3.59, 2.92, 0.1], [3.0, 10.37, 9.0], [9.39, 6.17, 8.8], [10.17, 5.7, 5.6], [8.89, 1.96, 8.22], [6.91, 10.29, 5.47]]}}, "density": {"method": "The volume that VASP's r²SCAN+rVV10 gave after the learned potential's quench.", "known_error": "It was 4% from the measured density (root mean square) in 45 oxide glasses and dense films.", "g_per_cm3": 4.82}, "thermal_conductivity": {"method": "Calculated by the harmonic theory of Allen and Feldman, in r²SCAN+rVV10 without spin, by our plane-wave PAW DFT code. That relaxed the cell's atoms again at its volume, to 0.003 eV/Å, and found its force constants by perturbation theory, at 500 eV and Γ. They were interpolated to 4×4×4 wavevectors, with the long-ranged forces of the Born charges. A mode's diffusivity sums its couplings to the others by the heat flux, and we gave that sum's delta function a Gaussian's standard deviation of 1.3 meV, which is four spacings of the lower half of the modes. The modes have Bose–Einstein statistics, and the structure is frozen at every temperature. Anharmonicity, the long free paths of sound waves, any electrons' heat and a film's interfaces are left out.", "known_error": "It usually reads low, and it failed its check on films. For about 55 bulk oxide glasses at room temperature, it gave a median 0.8 of the measured value, and 0.65 to 1.1 for eight in ten. About a quarter of those were measured as diffusivities, which we multiplied by our own heat capacities. For 19 oxide and nitride films the median was 0.8 too, but that range was 0.5 to 1.6, and it predicted the changes between one laboratory's films no better than assuming none. In–Zn and In–Ga–Zn oxides read 0.45 to 0.75, and no oxide of Hf or Zr could be checked. Other temperatures are nearly unchecked, and the cold values can be much lower still, as Si₃N₄'s was at 100 K.", "cautions": ["Some of these results are doubtful; see the notes after them."], "at_300_k_w_per_m_k": 1.1, "along_x_y_and_z_at_300_k_w_per_m_k": [1.16, 1.05, 1.1], "by_temperature_w_per_m_k": {"100 K": 0.504, "150 K": 0.731, "200 K": 0.898, "250 K": 1.02, "300 K": 1.1, "400 K": 1.21, "500 K": 1.27, "600 K": 1.31}, "notes_on_the_results": {"cautions": ["In this cell, some interpolated modes away from Γ are imaginary, and are left out."]}}, "dielectric_response": {"method": "Perturbation theory in r²SCAN+rVV10 by our DFT code, on a shifted 2×2×2 mesh, with the ions' part from the harmonic modes at Γ. One soft mode can dominate that part in a cell.", "known_error": "These weren't themselves checked against measurements. In 356 oxide cells both constants were a median 2% above those of a method in VASP, whose static constant erred by about 25% against measured oxides. That one was 1.6 to 1.8 times too high for five of nine films with much La or Zr, and only 0.4 to 0.6 of the four highest measured constants, those of Nb₂O₅, SrTa₂O₆, LaLuO₃ and a bismuth borate.", "electronic_dielectric_constant": 4.63, "static_dielectric_constant": 23.5, "mean_born_charges_e": {"Al": 3.16, "O": -2.48, "Ti": 4.84, "Zr": 5.18}}, "run_times": ["r²SCAN+rVV10 relaxation, perturbation theory with a field and Allen–Feldman sums in our DFT code (96 atoms): 508 s on 16 vCPUs (AMD EPYC)."]}